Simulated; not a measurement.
{"formula": "K2NiNp3O12", "space_group": "P-1", "property": "Mössbauer parameters", "of": {"nucleus": "237Np"}, "method": {"name": "r²SCAN", "program": "dft", "known_error": "In our tests its isomer shifts missed 6 measured ones by 6 mm/s on average, of a range of 92."}, "notes": ["The parameters are for atoms at rest. They are calculated with harder PAW data than usual. Velocities are for the γ ray of 59.54 keV. They are calculated without the U, on the structure and in the magnetic order that r²SCAN+U gave. The coupling is eQVzz, for the ground level's tabulated quadrupole moment Q of +3886 mb (Stone, IAEA, INDC(NDS)-0833, 2021). A site's number counts its element's sites in the structure's order.", "The isomer shift is against NpAl₂, from the density at the nucleus by a straight line that is fitted to the measured shifts of 6 sites. So few sites, of which only one is in a metal, make the known error itself unsure. The one of Np(VI) was missed by 16 mm/s when it was left out of the fit. We haven't compared this nucleus's calculated couplings with measured ones.", "Spin–orbit coupling is left out, which can move the gradients at and beside Np. In our tests it moved some heavy elements' by next to nothing, and Bi's in Bi₂Se₃ by over half.", "The gradients are those of the magnetic state, whose order, uneven filling of the orbitals or slight distortion can give a site a gradient or an asymmetry that the structure's symmetry forbids.", "The remaining notes are on the crystal's structure and ground state.", "The ground state's moments on neptunium are the spins alone, without the orbital moments that spin–orbit coupling brings. The real moments on neptunium, and their order, may be quite different, or they may vanish.", "In our tests on oxides, the gap in r²SCAN with a U missed measured ones by 0.5 eV on average, and was about as often too wide as too narrow.", "With spin–orbit coupling a gap in r²SCAN+U is usually too narrow, so it needn't be nearer the real one than the gap without.", "r²SCAN+U can choose the wrong magnetic order, or give one to a crystal that really has none.", "With a U, an order of the d orbitals can distort a crystal far more than it really does."], "caution": "The crystal's structure or ground state is in some doubt; see the notes after the results.", "values": {"sites": {"Np1": {"isomer_shift_mm_per_s": -78, "quadrupole_coupling_mm_per_s": null}, "Np2": {"isomer_shift_mm_per_s": -80, "quadrupole_coupling_mm_per_s": null}, "Np3": {"isomer_shift_mm_per_s": -56, "quadrupole_coupling_mm_per_s": null}}, "mean_isomer_shift_mm_per_s": -71}, "structure": {"cell": {"a": 7.315, "b": 7.367, "c": 7.412, "alpha": 64.94, "beta": 65, "gamma": 65}, "sites": [["K", "2i", 0.4917, 0.672, 0.6992], ["Ni", "1a", 0, 0, 0], ["Np", "1b", 0, 0, 0.5], ["Np", "1c", 0, 0.5, 0], ["Np", "1d", 0.5, 0, 0], ["O", "2i", 0.0532, 0.0602, 0.6888], ["O", "2i", 0.0681, 0.6867, 0.0525], ["O", "2i", 0.0731, 0.6623, 0.7006], ["O", "2i", 0.3023, 0.9371, 0.3481], ["O", "2i", 0.3097, 0.9504, 0.9303], ["O", "2i", 0.3363, 0.3138, 0.947]], "relaxed_in": "r²SCAN+U (U = 2.4 eV on Ni and 1 eV on Np)", "starting_structure": "a calculated one from the Alexandria database"}, "ground_state": {"method": "r²SCAN+U", "program": "dft", "energy_above_hull_meV_per_atom": 91, "magnetic_order": "ferromagnetic"}, "notes_on_the_results": {"notes": ["At Np1 the calculation gives a quadrupole coupling eQVzz of +117.78 mm/s, from Vzz = +60.2 towards a neighbouring O and η = 0.89, with Vzz in 10²¹ V/m².", "At Np2 the calculation gives a quadrupole coupling eQVzz of +122.64 mm/s, from Vzz = +62.7 towards a neighbouring O and η = 0.71, with Vzz in 10²¹ V/m².", "At Np3 the calculation gives a quadrupole coupling eQVzz of +80.39 mm/s, from Vzz = +41.1 towards a neighbouring O and η = 0.63, with Vzz in 10²¹ V/m².", "No quadrupole coupling is given as a value, since the f shell may be partly filled, and this calculation can't be relied on for which of its orbitals are filled.", "No hyperfine field is given, since at Np it usually comes mostly from the 5f electrons' orbital moment, which needs spin–orbit coupling.", "The remaining notes are on the crystal's structure and ground state.", "The crystal's relaxation moved far from the starting structure.", "The crystal's relaxation began in space group R-3m with 18 atoms in the primitive cell, and didn't keep that symmetry.", "The electrons with a U may settle in several states, and this is the lowest that a search found in this cell."]}, "run_times": {"this_property": ["r²SCAN single point, 2 runs (18 atoms, spin-polarised): 43 s (36 k-points) and 80 s (5×5×5 k-mesh) on 16 vCPUs (Intel Xeon).", "r²SCAN single point with electric field gradients (18 atoms, 5×5×5 k-mesh, spin-polarised, 800 eV cutoff): 3.2 min on 16 vCPUs (Intel Xeon).", "Together these used 85 vCPU-minutes."]}}